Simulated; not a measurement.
{"formula": "Ba8RhAu2Sb", "space_group": "P2/m", "property": "Mössbauer parameters", "of": {"nucleus": "197Au"}, "method": {"name": "r²SCAN", "program": "dft", "known_error": "Those of linear gold(I) were 11 to 38% too small, and those of square-planar gold(III) up to 1.9 mm/s off, most of all where the measured one is near zero."}, "notes": ["Spin–orbit coupling is left out, which can move the gradients at and beside Au and Sb. In our tests it moved some heavy elements' by next to nothing, and Bi's in Bi₂Se₃ by over half.", "Where the asymmetry is near 1, the signs and Vzz's axis say little.", "The line was fitted to shifts from −1.47 to +2.45 mm/s, so one outside that range may be further off."], "values": {"sites": {"Au": {"isomer_shift_mm_per_s": null, "quadrupole_splitting_mm_per_s": 0.85, "Vzz_1e21_V_per_m2": 7.11, "asymmetry": 0.88, "Vzz_axis": "along b"}}}, "structure": {"cell": {"a": 7.698, "b": 9.747, "c": 7.843, "beta": 90.17}, "sites": [["Ba", "2m", 0.2669, 0, 0.693], ["Ba", "2n", 0.2753, 0.5, 0.6649], ["Ba", "4o", 0.2124, 0.2238, 0.176], ["Rh", "1a", 0, 0, 0], ["Au", "2l", 0.5, 0.2453, 0.5], ["Sb", "1b", 0, 0.5, 0]], "relaxed_in": "r²SCAN", "starting_structure": "a calculated one from the Alexandria database"}, "ground_state": {"method": "r²SCAN", "program": "dft", "energy_above_hull_meV_per_atom": 70, "magnetic_order": "none"}, "notes_on_the_results": {"notes": ["The parameters are for atoms at rest. Velocities are for the γ ray of 77.3 keV. The splitting has the sign of eQVzz, for the ground level's tabulated quadrupole moment Q of +547 mb (Stone, IAEA, INDC(NDS)-0833, 2021).", "At Au the isomer shift comes out as +8.28 mm/s.", "By Löwdin's projections in the DFT code, Au's d orbitals hold 9.72 electrons, and dxy + dx²−y² − (dxz + dyz)/2 − dz² is 0.00, with z along the axis of Vzz. These counts move charge from anions to cations, so they compare only between sites with like neighbours, and to about 0.03 electron. A positive imbalance makes Vzz more positive, but uneven p orbitals, which aren't counted, often outweigh it.", "The isomer shift is against a source in Pt, from the density at the nucleus by a straight line that is fitted to the measured shifts of 12 sites. It misses those by nearly a fifth of their range, so the shift isn't given as a value."]}, "run_times": {"this_property": ["r²SCAN single point with electric field gradients (12 atoms, 336 k-points): 5.6 min on 4 vCPUs (Intel Xeon).", "r²SCAN single point with electric field gradients on a coarser k-mesh as a check (12 atoms, 150 k-points): 45 s on 4 vCPUs (Intel Xeon).", "r²SCAN single point (12 atoms, 150 k-points): 25 s on 16 vCPUs (AMD EPYC).", "Together these used 32 vCPU-minutes."]}}